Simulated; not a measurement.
{"formula": "Hf6NiBi2", "space_group": "P-62m", "property": "optical response and colour of a metal", "method": {"name": "r²SCAN", "program": "dft", "known_error": "In our tests on 21 metals, its reflectance near 633 nm missed the measured one by 4 percentage points in the median, but by 19 to 28 in copper, TiN and AuAl₂, and in an earlier test by 38 in VN."}, "notes": ["The spectrum is that of independent particles, without local fields or spin–orbit coupling. The free electrons' damping isn't calculated, but taken as 0.1 eV. The transitions between bands are smeared by 0.1 eV, and their lifetimes, which would smooth peaks and dips, are left out.", "A reflectance is a flat surface's at normal incidence, and the colour is that of its mirror reflection in daylight. They and ε are means over polarisations. The film is free-standing and has that mean ε, and the sunlight is AM1.5G. The sphere is far smaller than the wavelength, and a value for a range is a mean over photon energy. The dip is the lowest clear local minimum from 390 to 750 nm, and its place is only rough.", "The lowest plasmon is taken as the first energy at which ε₁ rises through zero with an ε₂ under 2, or under 5 if that zero is sharp. The strongest peak of energy loss can lie far higher. Over 8 eV ε₁ often grazes zero, so the plasmon can be many eV wide, and another zero could have counted. Its energy hasn't been tested against measurement."], "caution": "Some of these results are doubtful; see the notes after them.", "structure": {"cell": {"a": 7.776, "c": 3.664}, "sites": [["Hf", "3f", 0.3904, 0, 0], ["Hf", "3g", 0.7653, 0, 0.5], ["Ni", "1a", 0, 0, 0], ["Bi", "2d", "1/3", "2/3", 0.5]], "relaxed_in": "r²SCAN", "starting_structure": "a calculated one from the Materials Project"}, "values": {"unscreened_plasma_energy_of_free_electrons_eV": 3.27, "least_unscreened_plasma_energy_over_polarisations_eV": 1.51, "polarisation_of_plasmon_and_onset": "along c", "lowest_plasmon_eV": 17.85, "interband_onset_eV": null, "reflectance_percent": {"450 nm": 46, "550 nm": 48, "633 nm": 52, "650 nm": 54}, "permittivity_at_633_nm": {"ε1": 0.9, "ε2": 19}, "dip_in_reflectance": {"wavelength_nm": 400, "reflectance_percent": 42}, "interband_ε2": {"0.5 eV": 22, "0.75 eV": 34, "1 eV": 29, "1.25 eV": 29, "1.5 eV": 27, "2 eV": 18, "3 eV": 13, "5 eV": 11}, "colour_CIELAB": {"L*": 75, "a*": 0, "b*": 3, "C*": 3}, "sunlight_absorbed_by_an_opaque_piece_percent": 47, "daylight_through_a_10_nm_film_percent": 26, "width_of_hyperbolic_range_eV": 0.17, "absorption_of_a_small_sphere_in_water_um2_per_um3": {"400 to 700 nm": 14, "700 to 1350 nm": 4.5}, "mean_interband_ε2_from_800_to_2500_nm": 29}, "ground_state": {"method": "r²SCAN", "program": "dft", "energy_above_hull_meV_per_atom": 0, "magnetic_order": "none"}, "notes_on_the_results": {"notes": ["The free electrons' plasma energy is 3.27 eV (1.5 across c and 5.3 along c). The plasmon is given for light polarised along c, where the crystal conducts best. That polarisation's ε₁ first rises through zero at 0.97 eV, but with an ε₂ of 17 that is too damped to count as a plasmon. The lowest zero that is sharp, or has little loss, is the plasmon at 17.85 eV.", "Up to 8 eV, the mean ε₂ of the transitions between bands has a local peak of 33 at 0.8 eV. For light polarised along c, the ε₂ of the transitions between bands is already over 1 at 0.3 eV, the lowest energy that is looked at, so no onset is given. A clear window, in which it stays under 1 just above the plasmon, is looked for only where the plasmon lies under 5 eV.", "At 633 nm, by axis, ε is 2.4 + 19i across c and −2.1 + 20i along c. Depending on the polarisation, it reflects 50% across c and 56% along c, a contrast of 5 points by the unrounded values.", "The absorption of a small sphere of it in water has no strong, clear peak between 0.5 and 5 eV, but rises to 48 μm² per μm³ by 5 eV. The sphere's plasmon needs ε₁ near −3.5 and a small ε₂.", "From 0.45 eV to 0.62 eV the crystal is hyperbolic: ε₁ is negative for one polarisation and positive for another, and in both larger in size than ε₂. The loss matters least at 0.55 eV, where ε is 41 + 32i across c and −57 + 25i along c. Its lower end is set by the positive ε₁, and just beyond it ε is 33 + 34i across c. Its upper end is set by the positive ε₁, and just beyond it ε is 41 + 42i across c.", "Its free electrons move almost only along one direction. Such a metal often opens a gap by a Peierls distortion, which needs a larger cell or less symmetry than the relaxation allows."]}, "run_times": {"this_property": ["r²SCAN single point with independent-particle optics (9 atoms, 432 k-points, 194 bands, k·p interpolation between the k-points): 2.6 min on 4 vCPUs (AMD EPYC)."]}}